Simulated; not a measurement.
{"formula": "FeMo2S4", "space_group": "C2/c", "property": "infrared spectrum", "method": {"name": "r²SCAN, from the harmonic vibrations at Γ and the Born charges, with those charges from Berry phases, and with the electronic permittivity in HSE06", "program": "dft", "known_error": "In our tests of r²SCAN on 200 measured infrared and Raman lines of 41 crystals, half of the frequencies were within 1.6% and nine in ten within 7%, soft ones worst, but no intensity was compared with a measurement; none of those tests was on a magnet."}, "notes": ["In our tests HSE06's electronic permittivity was 5% below the measured one in MnO, and 7 to 25% below PBEsol+U's in four oxides.", "By symmetry, the optical modes are 21Ag + 21Bg, seen in Raman spectra alone; and 20Au + 19Bu, seen in infrared spectra alone.", "Only a few kinds of bond are examined in naming a mode's motion, so it may also stretch others.", "The magnetic order has less symmetry than the atoms, and the modes are averaged over its domains, so any splitting that it causes is left out.", "The lines are at their harmonic, transverse frequencies. Stability away from Γ wasn't calculated. Intensities are areas, averaged over directions and for a mole of the formula as it's written. A relative one has the largest as 100, and is null where symmetry forbids the line. Brackets give the direction of the field that is absorbed. Only the main shares of the kinetic energy are given.", "The remaining notes are on the crystal's structure and ground state.", "r²SCAN's large moments can open a gap in a chalcogenide or pnictide of Fe, Co or Ni that is really a metal, as FeSe is, though a real gap may also be over twice as wide.", "r²SCAN can choose the wrong magnetic order, or give one to a crystal that really has none.", "r²SCAN puts the magnetic metals Cr, Fe and Co too low in energy beside many of their compounds, so this crystal's energy above the hull may be too high."], "structure": {"cell": {"a": 11.9, "b": 6.557, "c": 13.024, "beta": 114.92}, "sites": [["Fe", "8f", 0.241, 0.1232, 0.2496], ["Mo", "8f", 0.0897, 0.1512, 0.9923], ["Mo", "8f", 0.0985, 0.4009, 0.4939], ["S", "8f", 0.0177, 0.1283, 0.1344], ["S", "8f", 0.0387, 0.3807, 0.6466], ["S", "8f", 0.2348, 0.133, 0.8872], ["S", "8f", 0.2471, 0.3797, 0.3948]], "relaxed_in": "r²SCAN", "starting_structure": "a measured one from the Crystallography Open Database"}, "values": {"infrared_active_lines": 39, "strongest_line_cm-1": 173, "its_intensity_km_per_mol": 245, "total_intensity_km_per_mol": 976, "highest_polar_longitudinal_frequency_cm-1": 447, "lines": [{"frequency_cm-1": 58, "symmetry": "Bu (⊥ b)", "relative_intensity": 0, "raman_active": false, "kinetic_energy": "Mo 66%, S 34%"}, {"frequency_cm-1": 75, "symmetry": "Au (∥ b)", "relative_intensity": 0, "raman_active": false, "kinetic_energy": "Mo 69%, S 31%"}, {"frequency_cm-1": 102, "symmetry": "Ag", "relative_intensity": null, "raman_active": true, "kinetic_energy": "Fe 96%"}, {"frequency_cm-1": 102, "symmetry": "Au (∥ b)", "relative_intensity": 0, "raman_active": false, "kinetic_energy": "Mo 68%, S 28%"}, {"frequency_cm-1": 109, "symmetry": "Bg", "relative_intensity": null, "raman_active": true, "kinetic_energy": "Fe 76%"}, {"frequency_cm-1": 112, "symmetry": "Bu (⊥ b)", "relative_intensity": 3, "raman_active": false, "kinetic_energy": "Fe 92%"}, {"frequency_cm-1": 114, "symmetry": "Au (∥ b)", "relative_intensity": 22, "raman_active": false, "kinetic_energy": "Fe 83%", "motion": "stretches Fe–S"}, {"frequency_cm-1": 114, "symmetry": "Bg", "relative_intensity": null, "raman_active": true, "kinetic_energy": "Fe 90%"}, {"frequency_cm-1": 120, "symmetry": "Ag", "relative_intensity": null, "raman_active": true, "kinetic_energy": "Fe 87%"}, {"frequency_cm-1": 122, "symmetry": "Au (∥ b)", "relative_intensity": 8, "raman_active": false, "kinetic_energy": "Fe 83%"}, {"frequency_cm-1": 139, "symmetry": "Bu (⊥ b)", "relative_intensity": 18, "raman_active": false, "kinetic_energy": "Fe 78%, Mo 17%", "motion": "stretches Fe–S"}, {"frequency_cm-1": 145, "symmetry": "Ag", "relative_intensity": null, "raman_active": true, "kinetic_energy": "Fe 77%"}, {"frequency_cm-1": 152, "symmetry": "Au (∥ b)", "relative_intensity": 3, "raman_active": false, "kinetic_energy": "Fe 74%"}, {"frequency_cm-1": 162, "symmetry": "Bg", "relative_intensity": null, "raman_active": true, "kinetic_energy": "Mo 69%, S 30%"}, {"frequency_cm-1": 163, "symmetry": "Ag", "relative_intensity": null, "raman_active": true, "kinetic_energy": "Mo 55%, S 37%"}, {"frequency_cm-1": 166, "symmetry": "Au (∥ b)", "relative_intensity": 6, "raman_active": false, "kinetic_energy": "Mo 48%, S 37%"}, {"frequency_cm-1": 167, "symmetry": "Bu (⊥ b)", "relative_intensity": 46, "raman_active": false, "kinetic_energy": "Mo 50%, S 25%, Fe 25%"}, {"frequency_cm-1": 171, "symmetry": "Bg", "relative_intensity": null, "raman_active": true, "kinetic_energy": "Fe 54%, S 23%, Mo 23%"}, {"frequency_cm-1": 172, "symmetry": "Ag", "relative_intensity": null, "raman_active": true, "kinetic_energy": "Mo 68%, S 30%"}, {"frequency_cm-1": 173, "symmetry": "Bu (⊥ b)", "relative_intensity": 100, "raman_active": false, "kinetic_energy": "Fe 53%, Mo 31%, S 16%"}, {"frequency_cm-1": 175, "symmetry": "Bg", "relative_intensity": null, "raman_active": true, "kinetic_energy": "Mo 61%, S 33%"}, {"frequency_cm-1": 177, "symmetry": "Ag", "relative_intensity": null, "raman_active": true, "kinetic_energy": "Mo 67%, S 31%"}, {"frequency_cm-1": 181, "symmetry": "Bu (⊥ b)", "relative_intensity": 1, "raman_active": false, "kinetic_energy": "Mo 64%, S 33%"}, {"frequency_cm-1": 181, "symmetry": "Bg", "relative_intensity": null, "raman_active": true, "kinetic_energy": "Mo 50%, Fe 29%, S 21%"}, {"frequency_cm-1": 189, "symmetry": "Bg", "relative_intensity": null, "raman_active": true, "kinetic_energy": "Mo 54%, Fe 25%, S 21%"}, {"frequency_cm-1": 191, "symmetry": "Ag", "relative_intensity": null, "raman_active": true, "kinetic_energy": "Mo 64%, S 20%, Fe 15%"}, {"frequency_cm-1": 193, "symmetry": "Au (∥ b)", "relative_intensity": 2, "raman_active": false, "kinetic_energy": "Mo 68%, S 20%"}, {"frequency_cm-1": 218, "symmetry": "Bu (⊥ b)", "relative_intensity": 23, "raman_active": false, "kinetic_energy": "S 57%, Mo 40%"}, {"frequency_cm-1": 221, "symmetry": "Ag", "relative_intensity": null, "raman_active": true, "kinetic_energy": "S 54%, Mo 45%"}, {"frequency_cm-1": 223, "symmetry": "Au (∥ b)", "relative_intensity": 1, "raman_active": false, "kinetic_energy": "Mo 54%, S 44%"}, {"frequency_cm-1": 225, "symmetry": "Bg", "relative_intensity": null, "raman_active": true, "kinetic_energy": "Mo 65%, S 33%"}, {"frequency_cm-1": 238, "symmetry": "Ag", "relative_intensity": null, "raman_active": true, "kinetic_energy": "Mo 50%, S 49%"}, {"frequency_cm-1": 239, "symmetry": "Bu (⊥ b)", "relative_intensity": 40, "raman_active": false, "kinetic_energy": "S 59%, Mo 35%", "motion": "stretches Fe–S and Mo–S"}, {"frequency_cm-1": 242, "symmetry": "Bg", "relative_intensity": null, "raman_active": true, "kinetic_energy": "S 60%, Mo 39%"}, {"frequency_cm-1": 249, "symmetry": "Au (∥ b)", "relative_intensity": 2, "raman_active": false, "kinetic_energy": "S 65%, Mo 33%"}, {"frequency_cm-1": 255, "symmetry": "Ag", "relative_intensity": null, "raman_active": true, "kinetic_energy": "Mo 53%, S 46%"}, {"frequency_cm-1": 257, "symmetry": "Bg", "relative_intensity": null, "raman_active": true, "kinetic_energy": "S 54%, Mo 44%"}, {"frequency_cm-1": 259, "symmetry": "Au (∥ b)", "relative_intensity": 2, "raman_active": false, "kinetic_energy": "S 97%"}, {"frequency_cm-1": 262, "symmetry": "Bu (⊥ b)", "relative_intensity": 16, "raman_active": false, "kinetic_energy": "S 90%", "motion": "stretches Fe–S and Mo–S"}, {"frequency_cm-1": 273, "symmetry": "Ag", "relative_intensity": null, "raman_active": true, "kinetic_energy": "S 90%"}, {"frequency_cm-1": 276, "symmetry": "Bg", "relative_intensity": null, "raman_active": true, "kinetic_energy": "S 92%"}, {"frequency_cm-1": 277, "symmetry": "Bu (⊥ b)", "relative_intensity": 0, "raman_active": false, "kinetic_energy": "S 77%, Mo 23%"}, {"frequency_cm-1": 280, "symmetry": "Au (∥ b)", "relative_intensity": 55, "raman_active": false, "kinetic_energy": "S 80%, Mo 19%"}, {"frequency_cm-1": 282, "symmetry": "Ag", "relative_intensity": null, "raman_active": true, "kinetic_energy": "S 92%", "motion": "stretches Mo–S"}, {"frequency_cm-1": 288, "symmetry": "Bg", "relative_intensity": null, "raman_active": true, "kinetic_energy": "S 96%"}, {"frequency_cm-1": 289, "symmetry": "Bu (⊥ b)", "relative_intensity": 5, "raman_active": false, "kinetic_energy": "S 95%", "motion": "stretches Mo–S and Fe–S"}, {"frequency_cm-1": 290, "symmetry": "Au (∥ b)", "relative_intensity": 0, "raman_active": false, "kinetic_energy": "S 94%", "motion": "stretches Mo–S"}, {"frequency_cm-1": 307, "symmetry": "Bg", "relative_intensity": null, "raman_active": true, "kinetic_energy": "S 73%, Mo 26%", "motion": "stretches Mo–S"}, {"frequency_cm-1": 309, "symmetry": "Bg", "relative_intensity": null, "raman_active": true, "kinetic_energy": "S 93%", "motion": "stretches Fe–S and Mo–S"}, {"frequency_cm-1": 313, "symmetry": "Ag", "relative_intensity": null, "raman_active": true, "kinetic_energy": "S 81%, Mo 18%"}, {"frequency_cm-1": 320, "symmetry": "Ag", "relative_intensity": null, "raman_active": true, "kinetic_energy": "S 89%", "motion": "stretches Mo–S and Fe–S"}, {"frequency_cm-1": 320, "symmetry": "Bu (⊥ b)", "relative_intensity": 6, "raman_active": false, "kinetic_energy": "S 73%, Mo 27%", "motion": "stretches Mo–S"}, {"frequency_cm-1": 327, "symmetry": "Au (∥ b)", "relative_intensity": 1, "raman_active": false, "kinetic_energy": "S 77%, Mo 21%", "motion": "stretches Mo–S and Fe–S"}, {"frequency_cm-1": 327, "symmetry": "Au (∥ b)", "relative_intensity": 0, "raman_active": false, "kinetic_energy": "S 86%", "motion": "stretches Mo–S and Fe–S"}, {"frequency_cm-1": 330, "symmetry": "Bg", "relative_intensity": null, "raman_active": true, "kinetic_energy": "S 75%, Mo 23%", "motion": "stretches Mo–S"}, {"frequency_cm-1": 331, "symmetry": "Ag", "relative_intensity": null, "raman_active": true, "kinetic_energy": "S 75%, Mo 25%", "motion": "stretches Mo–S"}, {"frequency_cm-1": 332, "symmetry": "Bu (⊥ b)", "relative_intensity": 2, "raman_active": false, "kinetic_energy": "S 83%, Mo 16%", "motion": "stretches Mo–S and Fe–S"}, {"frequency_cm-1": 333, "symmetry": "Bg", "relative_intensity": null, "raman_active": true, "kinetic_energy": "S 73%, Mo 27%", "motion": "stretches Mo–S"}, {"frequency_cm-1": 335, "symmetry": "Ag", "relative_intensity": null, "raman_active": true, "kinetic_energy": "S 88%", "motion": "stretches Mo–S and Fe–S"}, {"frequency_cm-1": 342, "symmetry": "Bu (⊥ b)", "relative_intensity": 0, "raman_active": false, "kinetic_energy": "S 71%, Mo 28%", "motion": "stretches Mo–S"}, {"frequency_cm-1": 345, "symmetry": "Ag", "relative_intensity": null, "raman_active": true, "kinetic_energy": "S 75%, Mo 24%", "motion": "stretches Mo–S"}, {"frequency_cm-1": 346, "symmetry": "Au (∥ b)", "relative_intensity": 0, "raman_active": false, "kinetic_energy": "S 77%, Mo 22%", "motion": "stretches Mo–S"}, {"frequency_cm-1": 349, "symmetry": "Bg", "relative_intensity": null, "raman_active": true, "kinetic_energy": "S 91%", "motion": "stretches Mo–S"}, {"frequency_cm-1": 350, "symmetry": "Au (∥ b)", "relative_intensity": 2, "raman_active": false, "kinetic_energy": "S 82%, Mo 18%", "motion": "stretches Mo–S"}, {"frequency_cm-1": 350, "symmetry": "Bu (⊥ b)", "relative_intensity": 7, "raman_active": false, "kinetic_energy": "S 85%", "motion": "stretches Mo–S"}, {"frequency_cm-1": 354, "symmetry": "Au (∥ b)", "relative_intensity": 1, "raman_active": false, "kinetic_energy": "S 88%", "motion": "stretches Mo–S"}, {"frequency_cm-1": 357, "symmetry": "Bu (⊥ b)", "relative_intensity": 11, "raman_active": false, "kinetic_energy": "S 92%", "motion": "stretches Mo–S"}, {"frequency_cm-1": 360, "symmetry": "Bg", "relative_intensity": null, "raman_active": true, "kinetic_energy": "S 76%, Mo 23%", "motion": "stretches Mo–S"}, {"frequency_cm-1": 368, "symmetry": "Bg", "relative_intensity": null, "raman_active": true, "kinetic_energy": "S 87%", "motion": "stretches Mo–S"}, {"frequency_cm-1": 369, "symmetry": "Ag", "relative_intensity": null, "raman_active": true, "kinetic_energy": "S 83%, Mo 17%", "motion": "stretches Mo–S"}, {"frequency_cm-1": 373, "symmetry": "Ag", "relative_intensity": null, "raman_active": true, "kinetic_energy": "S 80%, Mo 19%", "motion": "stretches Mo–S"}, {"frequency_cm-1": 374, "symmetry": "Bu (⊥ b)", "relative_intensity": 2, "raman_active": false, "kinetic_energy": "S 85%", "motion": "stretches Mo–S"}, {"frequency_cm-1": 376, "symmetry": "Au (∥ b)", "relative_intensity": 2, "raman_active": false, "kinetic_energy": "S 85%, Mo 15%", "motion": "stretches Mo–S"}, {"frequency_cm-1": 398, "symmetry": "Bg", "relative_intensity": null, "raman_active": true, "kinetic_energy": "S 70%, Mo 30%", "motion": "stretches Mo–S"}, {"frequency_cm-1": 401, "symmetry": "Bu (⊥ b)", "relative_intensity": 1, "raman_active": false, "kinetic_energy": "S 71%, Mo 29%", "motion": "stretches Mo–S"}, {"frequency_cm-1": 408, "symmetry": "Ag", "relative_intensity": null, "raman_active": true, "kinetic_energy": "S 78%, Mo 22%", "motion": "stretches Mo–S"}, {"frequency_cm-1": 414, "symmetry": "Au (∥ b)", "relative_intensity": 0, "raman_active": false, "kinetic_energy": "S 77%, Mo 23%", "motion": "stretches Mo–S"}, {"frequency_cm-1": 434, "symmetry": "Ag", "relative_intensity": null, "raman_active": true, "kinetic_energy": "S 82%, Mo 18%", "motion": "stretches Mo–S"}, {"frequency_cm-1": 435, "symmetry": "Bg", "relative_intensity": null, "raman_active": true, "kinetic_energy": "S 81%, Mo 18%", "motion": "stretches Mo–S"}, {"frequency_cm-1": 441, "symmetry": "Bu (⊥ b)", "relative_intensity": 4, "raman_active": false, "kinetic_energy": "S 76%, Mo 24%", "motion": "stretches Mo–S"}, {"frequency_cm-1": 447, "symmetry": "Au (∥ b)", "relative_intensity": 0, "raman_active": false, "kinetic_energy": "S 75%, Mo 24%", "motion": "stretches Mo–S"}]}, "ground_state": {"method": "r²SCAN", "program": "dft", "energy_above_hull_meV_per_atom": 69, "magnetic_order": "antiferromagnetic"}, "notes_on_the_results": {"notes": ["The Born charges, as means over directions and each element's atoms, are 2.78 for Fe, −0.15 for Mo and −0.62 for S. A line's dipole needn't follow from the mean Born charges, since their principal values run from 1.29 to 4.83 for Fe, from −1.72 to 0.98 for Mo and from −1.70 to 0.56 for S.", "The remaining notes are on the crystal's structure and ground state.", "The crystal's relaxation began in space group Cc with 28 atoms in the primitive cell, and ended within 0.03 Å of the higher symmetry of space group C2/c."]}, "run_times": {"this_property": ["r²SCAN finite-difference Γ-point phonons with their ground state (28 atoms, 100 k-points, spin-polarised): 2.2 h on 16 vCPUs (Intel Xeon).", "r²SCAN single point with Berry-phase polarisation, 85 runs (28 atoms, 6×6×6 k-mesh, spin-polarised): 2.8 to 12 min each on 16 vCPUs, summing to 8.8 h.", "HSE06 single point (28 atoms, 25 k-points, spin-polarised): 6.4 min on 16 vCPUs (Intel Xeon).", "HSE06 DFPT permittivity and Born charges with their ground state (28 atoms, 25 k-points, further k-points of its own for the field's response, spin-polarised): 91 min on 32 vCPUs (Intel Xeon).", "Together these used 225 vCPU-hours."]}}